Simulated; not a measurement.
{"formula": "MgPd9Zn2", "space_group": "P4/mmm", "property": "relaxed structure and formation energy", "method": {"name": "r²SCAN", "program": "dft", "known_error": "On alloys and other crystals with few anions or none in our tests, it missed measured formation enthalpies by 0.05 eV per atom and volumes by 1.5% on average. Its competing phases and elements may have used any of our builds. Put on one zero, their energies agreed within 0.13 meV per atom in nine of ten, but about one magnetic run in fifty ended in another state."}, "notes": ["A learned potential took the relaxation's first steps, and DFT finished it. No distortion of lower symmetry was looked for, except any that an order of spins or orbitals brings, so the crystal may be unstable against one.", "The hull is built from a list of measured and predicted phases of these elements, in the same method. Most of those were relaxed by a learned potential and then loosely by DFT, which in a few left the potential's cell as it was.", "In our tests the cohesive energies of 22 transition metals missed by 0.4 eV per atom on average, and a compound carries its elements' errors in proportion.", "The states at the Fermi level are averaged over about 0.1 eV.", "A label such as Pd1 counts that element's sites, in the structure's order.", "The formation energy is relative to hcp Mg, fcc Pd (ferromagnetic in r²SCAN, unlike the real metal; the moments lower that metal by about 10 meV per Pd atom) and hcp Zn.", "Our list of phases has no other structure of this formula, so none was compared."], "values": {"formation_energy_eV_per_atom": -0.363, "energy_above_hull_meV_per_atom": 44, "cohesive_energy_eV_per_atom": 3.83, "band_gap_eV": 0.0, "states_at_fermi_level_per_eV_per_atom": 0.95, "unenhanced_sommerfeld_coefficient_mJ_per_K2_per_mol_of_atoms": 2.24, "density_g_per_cm3": 10.45, "volume_Å3_per_atom": 14.74, "magnetic_order": "none", "dimensions_of_bonding": 3, "is_polar": false, "nearest_neighbours_Å": {"Pd–Pd": 2.73, "Pd–Zn": 2.73, "Mg–Pd": 2.75}, "neighbours": {"Mg": "12 Pd (4 at 2.75 and 8 at 2.79 Å) [cuboctahedron]", "Pd1": "4 Mg at 2.75 Å and 8 Pd at 2.79 Å [cuboctahedron]", "Pd2": "4 Zn at 2.73 Å and 8 Pd (4 at 2.74 and 4 at 2.75 Å) [cuboctahedron]", "Pd3": "8 Pd (4 at 2.73 and 4 at 2.74 Å) and 4 Zn at 2.75 Å [cuboctahedron]", "Pd4": "8 Pd (2 at 2.73, 4 at 2.75 and 2 at 2.79 Å), 2 Zn at 2.74 Å and 2 Mg at 2.79 Å [cuboctahedron]", "Zn": "12 Pd (4 at 2.73, 4 at 2.74 and 4 at 2.75 Å) [cuboctahedron]"}, "shortest_distances_of_other_pairs_Å": {"Zn–Zn": 3.81, "Mg–Mg": 3.89, "Mg–Zn": 3.93}, "lowest_mixture_of_other_formulas": [{"formula": "MgPd5", "space_group": "Cmmm", "share_of_atoms": 0.5, "formation_energy_eV_per_atom": -0.334, "structure_is_from": "Alexandria"}, {"formula": "Pd2Zn", "space_group": "Pnma", "share_of_atoms": 0.5, "formation_energy_eV_per_atom": -0.48, "structure_is_from": "the Materials Project"}], "energy_above_that_mixture_meV_per_atom": 44}, "structure": {"cell": {"a": 3.893, "c": 11.667}, "sites": [["Mg", "1a", 0, 0, 0], ["Pd", "1c", 0.5, 0.5, 0], ["Pd", "2e", 0, 0.5, 0.5], ["Pd", "2h", 0.5, 0.5, 0.3349], ["Pd", "4i", 0, 0.5, 0.1713], ["Zn", "2g", 0, 0, 0.3366]], "relaxed_in": "r²SCAN", "before_relaxation": {"source": "a calculated one from the Alexandria database", "space_group": "P4/mmm", "cell": {"a": 3.931, "c": 11.808}, "sites": [["Mg", "1a", 0, 0, 0], ["Pd", "1c", 0.5, 0.5, 0], ["Pd", "2e", 0, 0.5, 0.5], ["Pd", "2h", 0.5, 0.5, 0.3344], ["Pd", "4i", 0, 0.5, 0.1706], ["Zn", "2g", 0, 0, 0.3363]]}}, "notes_on_the_results": {"notes": ["No lower state came from starting with parallel or opposed spins."]}, "run_times": {"relaxation_and_ground_state": ["The learned potential PET-MAD, first guess at the structure, which DFT may not use (12 atoms): 14 s on 4 vCPUs (AMD EPYC).", "r²SCAN single point, 12 runs (12 atoms): from 19 s (243 k-points, light settings) to 42 s (243 k-points, spin-polarised, light settings) on 4 vCPUs (Intel Xeon), summing to 6.8 min.", "r²SCAN single point, 2 runs (12 atoms, 243 k-points, spin-polarised, light settings): 8 to 10 s each on 16 vCPUs (AMD EPYC).", "r²SCAN relaxation, 2 runs (12 atoms): 7 s (486 k-points, 4 steps) and 9 s (200 k-points, 7 steps) on 16 vCPUs.", "r²SCAN single point with band energies (12 atoms, 256 k-points, bands at 126 k-points): 9 s on 16 vCPUs (AMD EPYC).", "Together these used 39 vCPU-minutes."]}}